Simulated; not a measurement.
{"material": "amorphous Ti₀.₉Al₀.₁O₁.₉₅ on GaN", "family": "amorphous insulators on GaN and silicon carbide", "design": {"channel": "GaN", "host": "Ti", "guest": "Al", "share": 0.1, "nitrogen": 0}, "what": "band alignment of amorphous Ti₀.₉Al₀.₁O₁.₉₅ on GaN(0001)", "method": "The line-up is the mean of 10 stacks in r²SCAN, and the insulator's edges are the median of 6 vibrating cells in dielectric-dependent PBE0. All were quenched with the learned potential PET-MAD. The channel's edges are HSE06's, with spin–orbit coupling. The code is our DFT code, but for the channel's lattice and spin–orbit shift and the permittivity, which are VASP's. The interfaces are abrupt, with no interlayer. A stack has a gap if r²SCAN gives it over 0.3 eV at its one k-point. The others are averaged in, and the barriers are unsound if they are the majority. VASP is version 6.6.1, in our patched build r9 for the channel, and our patched build r10 for the permittivity. Stacks and cells of the glass are tested by their structures, with limits of our own, and those that fail are left out of the means. A stack fails if no chain of bonds leads through its insulator, if it holds a molecule of N₂, or if it partly crystallised. A cell of the glass fails for either of the last two reasons, and also counts as partly crystallised if neighbouring cations' bond-order vectors q₆ overlap by over 0.5 on average. One with a bond between two anions is also run in r²SCAN on 2×2×2 k-points, and fails unless it has a gap of at least 0.5 eV there. Any that fail several tests are counted under only one. The method's own check against measurements was made without these tests. In 6 of the 6 cells of the glass that count, the conduction edge passes over a different number of empty levels in the snapshot than at rest, so its shift with the vibrations is partly a change of level. PET-MAD gives forces in two ways, as the gradient of its energy and by a quicker direct prediction, which needn't agree with it. The glass alone was quenched with the gradient. The stacks, and the glasses in the method's own check against measurements, were quenched with the direct forces. On average, the middles of the stacks' films are 94% as dense as the glass. The optical permittivity is from r²SCAN in VASP.", "check_against_measurements": {"summary": "Barriers for holes were compared with 18 photoemission values from three groups, mostly of simple oxides on GaN. A change of insulator within one group's values was 0.63 eV off, against 1.03 eV for predicting no change, but among the metal oxides alone it was hardly better than predicting no change. Barriers for electrons failed the same check (1.6 eV off, no better than no change), and oxynitrides, the interface's own dipole and the other properties are unchecked.", "properties": {"barrier for holes": {"bar": "missed, with an error in a change of 0.63 eV, where 0.5 was allowed and predicting no change gives 1.03", "least_change_taken_as_resolved": "0.65 eV"}}, "failed": {"barrier for electrons": "an error in a change of 1.63 eV, against a bar of 0.50 and 1.60 for predicting no change"}}, "known_limit": "Against 12 measured cases on GaN and SiC, ten of this method's conduction edges were within about 0.8 eV, as often high as low. MgO's was about 3 eV too low, and that of an oxide of Al and Ti 1.5 eV too high. So a change in the barrier for electrons between insulators was no better than predicting none.", "caveats": ["By our own rule, a cell is partly crystallised if its cations' strongest Bragg peak is over half a perfect crystal's. Glassy ones have 0.15 to 0.4 of it, and some lie between.", "The hybrid's gaps of these glasses can miss those of real films by about 2 eV either way. Silica's is 9.9 eV against a measured 8.9 (Afanas'ev and Stesmans, 2000), and MgO's barriers on GaN are 2.3 eV for holes and 0.1 for electrons, against a measured 1.2 and 2.8 (Supardan and colleagues, 2019)."], "why_null": "On GaN, this method put the conduction edge about 3 eV too low for MgO, and 1.5 eV too high for an oxide of Al and Ti, so it gives no barrier for electrons for insulators like those.", "against_photoemission": "This very pair wasn't compared. In the check's TiO₂ on GaN, the insulator's conduction edge over the channel's valence edge is 0.53 eV above one group's measured value, and the barrier for holes is 0.34 eV above one group's measured value. This design may miss by another amount.", "percent_of_stacks_with_a_gap": 100.0, "channel_gap_ev": 3.154, "values": {"electron_barrier_ev": null, "hole_barrier_ev": 0.921, "insulator_gap_ev": 4.812, "density_g_cm3": 3.153, "optical_permittivity": 4.28}, "standard_errors_of_sampling": {"electron_barrier_ev": null, "hole_barrier_ev": 0.09, "insulator_gap_ev": 0.094, "density_g_cm3": 0.065, "optical_permittivity": 0.083}, "tests_of_the_structures": {"stacks": {"calculated": 10, "passed": 10}, "cells_of_the_glass": {"calculated": 6, "passed": 6}}, "definitions": "The barrier for holes is the channel's valence edge less the insulator's, and that for electrons is the insulator's conduction edge less the channel's. By our own rule, the glass's valence edge passes over one filled level for every 20 anions, which in oxides usually puts it 0.2 to 0.7 eV under the highest, and with nitrogen can put it further. Its conduction edge passes over up to as many empty levels that are spread over fewer than ten atoms.", "run_times": ["r²SCAN and HSE06 on the channel's crystal in our DFT code (4 atoms): 11 s on 16 vCPUs (Intel Xeon).", "melt and quench of the insulator on the channel with PET-MAD, 10 runs (289 atoms): 728 to 3,036 s each on 16 vCPUs (AMD EPYC, Intel Xeon).", "r²SCAN relaxation of the stack in our DFT code, 10 runs (379 atoms): 353 to 737 s each on 16 vCPUs (AMD EPYC, Intel Xeon).", "melt, quench and vibrations of the glass with PET-MAD, on its energy's gradient, 6 runs (106 atoms): 1,972 to 2,192 s each on 4 vCPUs (Intel Xeon).", "r²SCAN relaxation of the glass in our DFT code, 6 runs (106 atoms): 150 to 600 s each on 16 vCPUs (AMD EPYC).", "levels of the glass in our DFT code, once with HSE06 and twice with dielectric-dependent PBE0, 6 runs (106 atoms): 259 to 404 s each on 16 vCPUs (AMD EPYC)."]}